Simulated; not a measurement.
{"formula": "Hf3Al7", "space_group": "C2/m", "property": "optical response and colour of a metal", "method": {"name": "r²SCAN", "program": "dft", "known_error": "In our tests on 21 metals, its reflectance near 633 nm missed the measured one by 4 percentage points in the median, but by 19 to 28 in copper, TiN and AuAl₂, and in an earlier test by 38 in VN."}, "notes": ["The spectrum is that of independent particles, without local fields or spin–orbit coupling. The free electrons' damping isn't calculated, but taken as 0.1 eV. The transitions between bands are smeared by 0.1 eV, and their lifetimes, which would smooth peaks and dips, are left out.", "A reflectance is a flat surface's at normal incidence, and the colour is that of its mirror reflection in daylight. They and ε are means over polarisations. The film is free-standing and has that mean ε, and the sunlight is AM1.5G. The sphere is far smaller than the wavelength, and a value for a range is a mean over photon energy.", "The lowest plasmon is taken as the first energy at which ε₁ rises through zero with an ε₂ under 2, or under 5 if that zero is sharp. The strongest peak of energy loss can lie far higher. Over 8 eV ε₁ often grazes zero, so the plasmon can be many eV wide, and another zero could have counted. Its energy hasn't been tested against measurement."], "structure": {"cell": {"a": 15.025, "b": 4.005, "c": 5.814, "beta": 99.62}, "sites": [["Hf", "2a", 0, 0, 0], ["Hf", "4i", 0.1886, 0, 0.5928], ["Al", "2c", 0, 0, 0.5], ["Al", "4i", 0.2056, 0, 0.1003], ["Al", "4i", 0.3955, 0, 0.7113], ["Al", "4i", 0.4029, 0, 0.2035]], "relaxed_in": "r²SCAN", "starting_structure": "a calculated one from the Alexandria database"}, "values": {"unscreened_plasma_energy_of_free_electrons_eV": 4.25, "least_unscreened_plasma_energy_over_polarisations_eV": 4.15, "polarisation_of_plasmon_and_onset": "none, as they are those of the mean ε", "lowest_plasmon_eV": 16.67, "interband_onset_eV": null, "reflectance_percent": {"450 nm": 54, "550 nm": 58, "633 nm": 55, "650 nm": 55}, "permittivity_at_633_nm": {"ε1": 3.7, "ε2": 25}, "interband_ε2": {"0.5 eV": 50, "0.75 eV": 41, "1 eV": 38, "1.25 eV": 32, "1.5 eV": 27, "2 eV": 25, "3 eV": 17, "5 eV": 12}, "colour_CIELAB": {"L*": 80, "a*": -2, "b*": 2, "C*": 3}, "sunlight_absorbed_by_an_opaque_piece_percent": 41, "daylight_through_a_10_nm_film_percent": 18, "width_of_hyperbolic_range_eV": 0.0, "absorption_of_a_small_sphere_in_water_um2_per_um3": {"400 to 700 nm": 12, "700 to 1350 nm": 4.7}, "mean_interband_ε2_from_800_to_2500_nm": 37}, "ground_state": {"method": "r²SCAN", "program": "dft", "energy_above_hull_meV_per_atom": 44, "magnetic_order": "none"}, "notes_on_the_results": {"notes": ["The free electrons' plasma energy is 4.25 eV (4.3 at 28° from a, 4.2 along b and 4.2 at 19° from c). The mean ε₁ first rises through zero at 1.38 eV, but with an ε₂ of 30 that is too damped to count as a plasmon. The lowest zero that is sharp, or has little loss, is the plasmon at 16.67 eV.", "The mean ε₂ of the transitions between bands is already over 1 at 0.3 eV, the lowest energy that is looked at, so no onset is given. A clear window, in which it stays under 1 just above the plasmon, is looked for only where the plasmon lies under 5 eV.", "At 633 nm, depending on the polarisation, the reflectance runs from 53 to 58%, a contrast of 5 points.", "The absorption of a small sphere of it in water has no strong, clear peak between 0.5 and 5 eV, but rises to 45 μm² per μm³ by 5 eV. The sphere's plasmon needs ε₁ near −3.5 and a small ε₂.", "From 1.24 eV to 1.61 eV, ε₁ is negative for one polarisation and positive for another, and that is the widest of several such stretches. But to count as hyperbolic it has to be larger in size than ε₂ in both, and no such range is 0.05 eV wide. Within that stretch it comes nearest at 1.48 eV, where ε is −1.4 + 29i along b and 2.9 + 26i at 25° from a."]}, "run_times": {"this_property": ["r²SCAN single point with independent-particle optics (10 atoms, 360 k-points, 180-point k-mesh for the optics, 118 bands, k·p interpolation between the k-points): 45 s on 16 vCPUs (AMD EPYC)."]}}